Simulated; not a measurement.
{"formula": "BaCaCuGe3", "space_group": "Fmmm", "property": "relaxed structure and formation energy", "method": {"name": "r²SCAN", "program": "dft", "known_error": "On alloys and other crystals with few anions or none in our tests, it missed measured formation enthalpies by 0.05 eV per atom and volumes by 1.5% on average. Its competing phases and elements may have used any of our builds. Put on one zero, their energies agreed within 0.13 meV per atom in nine of ten, but about one magnetic run in fifty ended in another state."}, "notes": ["A learned potential took the relaxation's first steps, and DFT finished it. No distortion of lower symmetry was looked for, except any that an order of spins or orbitals brings, so the crystal may be unstable against one.", "The hull is built from a list of measured and predicted phases of these elements, in the same method. Most of those were relaxed by a learned potential and then loosely by DFT, which in a few left the potential's cell as it was.", "In our tests the cohesive energies of 22 transition metals missed by 0.4 eV per atom on average, and a compound carries its elements' errors in proportion.", "The states at the Fermi level are averaged over about 0.1 eV.", "A label such as Ge1 counts that element's sites, in the structure's order.", "The formation energy is relative to bcc Ba, fcc Ca, fcc Cu and diamond Ge.", "Our list of phases has no other structure of this formula, so none was compared."], "values": {"formation_energy_eV_per_atom": -0.554, "energy_above_hull_meV_per_atom": 43, "cohesive_energy_eV_per_atom": 3.83, "band_gap_eV": 0.0, "states_at_fermi_level_per_eV_per_atom": 0.19, "unenhanced_sommerfeld_coefficient_mJ_per_K2_per_mol_of_atoms": 0.45, "density_g_per_cm3": 5.23, "volume_Å3_per_atom": 24.26, "magnetic_order": "none", "dimensions_of_bonding": 3, "is_polar": false, "nearest_neighbours_Å": {"Cu–Ge": 2.36, "Ca–Ge": 3.3, "Ba–Cu": 3.38}, "neighbours": {"Ba": "4 Cu at 3.38 Å and 8 Ge (4 at 3.39 and 4 at 3.41 Å)", "Ca": "10 Ge (2 at 3.30, 4 at 3.36 and 4 at 3.39 Å) and 2 Cu at 3.47 Å", "Cu": "3 Ge (2 at 2.36 and 1 at 2.50 Å), 4 Ba at 3.38 Å and 2 Ca at 3.47 Å", "Ge1": "1 Cu at 2.50 Å, 2 Ge at 2.51 Å, 2 Ca at 3.30 Å and 4 Ba at 3.39 Å", "Ge2": "1 Cu at 2.36 Å, 2 Ge at 2.43 and 2.51 Å, 4 Ca (2 at 3.36 and 2 at 3.39 Å) and 2 Ba at 3.41 Å"}, "lowest_mixture_of_other_formulas": [{"formula": "Ba2CuGe3", "space_group": "Fmmm", "share_of_atoms": 0.5, "formation_energy_eV_per_atom": -0.602, "structure_is_from": "OQMD"}, {"formula": "Ca2CuGe3", "space_group": "Fmmm", "share_of_atoms": 0.5, "formation_energy_eV_per_atom": -0.593, "structure_is_from": "Alexandria"}], "energy_above_that_mixture_meV_per_atom": 43}, "structure": {"cell": {"a": 8.405, "b": 9.382, "c": 14.767}, "sites": [["Ba", "8f", 0.25, 0.25, 0.25], ["Ca", "8h", 0, 0.2388, 0], ["Cu", "8i", 0, 0, 0.3338], ["Ge", "8i", 0, 0, 0.1642], ["Ge", "16n", 0.2389, 0, 0.4179]], "relaxed_in": "r²SCAN", "before_relaxation": {"source": "a calculated one from the Open Quantum Materials Database", "space_group": "Fmmm", "cell": {"a": 8.549, "b": 9.325, "c": 14.961}, "sites": [["Ba", "8f", 0.25, 0.25, 0.25], ["Ca", "8h", 0, 0.2419, 0], ["Cu", "8i", 0, 0, 0.3357], ["Ge", "8i", 0, 0, 0.1652], ["Ge", "16n", 0.2412, 0, 0.418]]}}, "notes_on_the_results": {"notes": ["No moments survive from a start with parallel spins.", "It has no gap, as the valence and conduction bands overlap, by at least 0.56 eV."]}, "run_times": {"relaxation_and_ground_state": ["The learned potential PET-MAD, first guess at the structure, which DFT may not use (12 atoms): 12 s on 4 vCPUs (AMD EPYC).", "r²SCAN single point, 3 runs (12 atoms): from 22 s (128 k-points, light settings) to 39 s (128 k-points, spin-polarised, light settings) on 4 vCPUs (Intel Xeon), summing to 89 s.", "r²SCAN single point (12 atoms, 360 k-points): 17 s on 16 vCPUs (Intel Xeon).", "r²SCAN relaxation (12 atoms, 147 k-points, 5 steps): 18 s on 16 vCPUs (Intel Xeon).", "r²SCAN single point with band energies, 3 runs (12 atoms, 189 k-points): from 19 s (bands at 29 k-points) to 44 s (bands at 450 k-points) on 16 vCPUs (Intel Xeon), summing to 91 s.", "r²SCAN single point with band energies (12 atoms, 189 k-points, bands at 17 k-points): 40 s on 4 vCPUs (Intel Xeon).", "Together these used 43 vCPU-minutes."]}}